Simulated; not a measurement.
{"material": "amorphous InTaO₄ on monolayer MoS₂", "family": "amorphous insulators on monolayer channels", "design": {"channel": "MoS2", "host": "In", "guest": "Ta", "share": 0.5, "nitrogen": 0}, "what": "one periodic stack of amorphous InTaO₄ and monolayer MoS₂, with two interfaces", "formula": "In19Mo12Ta19H8O80S24", "method": "A stack is periodic, with one perfect trigonal prismatic sheet of 12 formula units between the two faces of a film of the insulator. The film was melted and quenched alone by the learned potential PET-MAD, with every mass set to 25 u, and four hydrogens on each face, which extra anions balance (two H₂O in an oxide). Restraints kept it within 21 Å, the anions apart, and each hydrogen on an anion near its face. That potential, with D3's dispersion, laid the sheet on the film and set the stack's height. Then r²SCAN+rVV10 relaxed its atoms for up to about eight steps at Γ, and r²SCAN at one other k-point lined up the sheet and the film's middle by the potentials at their atoms. The insulator's edges are medians over 6 cells of the glass alone, which PET-MAD quenched and r²SCAN relaxed. They are from PBE0 with 1/ε∞ of exact exchange, in one snapshot of PET-MAD's zero-point and 300 K vibrations. The sheet is cut from the 2H crystal, as r²SCAN+rVV10 relaxes that. Its edges are the free sheet's in HSE06, each moved as spin–orbit coupling moves r²SCAN's. The code is our DFT code, but for the crystal, the spin–orbit shifts and the glass's ε∞, which are VASP's.", "check_against_measurements": {"summary": "This method failed its check, against 20 barriers for holes by photoemission on MoS₂ and WS₂ of one or more layers. A change of insulator was 1.31 eV off (root mean square), where 0.5 was allowed and predicting no change gives 1.28. The values were 1.0 eV off, and the worst, one each of TiO₂ and ZnO, 2.5 eV. Three changes of channel on silica were 0.95 eV off, against 0.57. Six conduction edges by internal photoemission were from 0.4 eV too low to 1.4 eV too high. These figures are from before hydrogen was tethered to the anions in the melt. The channel's gap, which the barrier for electrons subtracts, is unchecked, as are the density, the permittivity and the bonds.", "properties": {}}, "caveats": ["The barriers rest on the dipoles of the film's faces, which the potential and the assumed amount of hydrogen set, and the standard errors leave that out. The potential feels no long-range field, and nothing keeps a film unpolarised. So a stack's barriers are for the film's middle, between faces whose own can differ by 2 eV. An insulator that is grown on a sheet may meet it quite differently, and its screening of the sheet's gap isn't included.", "A stack has a gap if r²SCAN gives it over 0.3 eV at its one k-point. The others are averaged in, and the mean is unsound if they are the majority.", "By our own rule, a cell is partly crystallised if its cations' strongest Bragg peak is over half a perfect crystal's. Glassy ones have 0.15 to 0.4 of it, and some lie between.", "The hybrid's gaps of these glasses can miss those of real films by about 2 eV either way. Silica's is 9.9 eV against a measured 8.9 (Afanas'ev and Stesmans, 2000).", "The quick quench leaves defects in some films, such as molecules of water, or silicon with under four anions."], "this_stack": {"electron_barrier_ev": 0.995, "hole_barrier_ev": 1.63, "r2scan_gap_at_one_k_point_ev": 2.122}, "mean_of_all_stacks": {"electron_barrier_ev": 0.655, "hole_barrier_ev": 1.969, "percent_with_a_gap": 100.0}, "partly_crystallised": false, "strongest_bragg_peak_of_the_cations": 0.267, "closest_pair_across_without_hydrogen": {"atoms": "S–O", "angstrom": 2.87}, "hydrogens_on_no_anion": 0, "oxygens_with_two_or_more_hydrogens": 0, "quench_ps": 15.3, "structure_from_learned_potential": {"lattice_angstrom": [[11.0, 0.0, 0.0], [-5.5, 9.526, 0.0], [0.0, 0.0, 24.976]], "sites_fractional": [["Mo", 0.1798, 0.6706, 0.0605], ["S", 0.845, 0.336, 0.9988], ["S", 0.8474, 0.3392, 0.1235], ["Mo", 0.345, 0.0033, 0.0616], ["S", 0.0122, 0.6707, 0.9983], ["S", 0.0133, 0.6719, 0.1213], ["Mo", 0.1776, 0.1698, 0.0607], ["S", 0.846, 0.8378, 0.9979], ["S", 0.846, 0.8372, 0.1227], ["Mo", 0.3461, 0.5044, 0.0614], ["S", 0.0114, 0.1699, 0.9983], ["S", 0.011, 0.1696, 0.1232], ["Mo", 0.5131, 0.8383, 0.0606], ["S", 0.1791, 0.5026, 0.9992], ["S", 0.178, 0.5033, 0.1232], ["Mo", 0.5122, 0.3374, 0.0615], ["S", 0.1803, 0.0047, 0.9985], ["S", 0.1774, 0.0037, 0.1233], ["Mo", 0.6798, 0.6714, 0.0602], ["S", 0.3455, 0.3384, 0.9997], ["S", 0.3438, 0.3357, 0.123], ["Mo", 0.8456, 0.0032, 0.0606], ["S", 0.5119, 0.6709, 0.9983], ["S", 0.5144, 0.6737, 0.1222], ["Mo", 0.681, 0.1702, 0.0623], ["S", 0.3461, 0.8384, 0.9987], ["S", 0.3456, 0.8365, 0.1232], ["Mo", 0.8452, 0.5032, 0.0605], ["S", 0.5148, 0.1696, 0.0011], ["S", 0.5123, 0.1707, 0.1241], ["Mo", 0.0123, 0.8385, 0.0602], ["S", 0.6777, 0.5025, 0.9983], ["S", 0.6796, 0.5053, 0.1231], ["Mo", 0.0111, 0.3358, 0.061], ["S", 0.6795, 0.0047, 0.9988], ["S", 0.6798, 0.0026, 0.1236], ["O", 0.0429, 0.1913, 0.3574], ["O", 0.1654, 0.1978, 0.8525], ["O", 0.2311, 0.0256, 0.7329], ["In", 0.6797, 0.2835, 0.662], ["Ta", 0.1359, 0.5779, 0.8147], ["In", 0.946, 0.7565, 0.3035], ["Ta", 0.4149, 0.1442, 0.3487], ["O", 0.9365, 0.8914, 0.3609], ["O", 0.3018, 0.186, 0.3125], ["In", 0.9858, 0.2884, 0.6368], ["O", 0.0362, 0.3629, 0.4494], ["O", 0.4327, 0.8705, 0.2619], ["O", 0.9793, 0.5865, 0.7899], ["Ta", 0.7104, 0.4835, 0.4044], ["O", 0.4851, 0.2818, 0.6557], ["Ta", 0.833, 0.8529, 0.4236], ["O", 0.6844, 0.3745, 0.8454], ["O", 0.8864, 0.4188, 0.6421], ["O", 0.7809, 0.5771, 0.3414], ["O", 0.3855, 0.0244, 0.5066], ["In", 0.9721, 0.1792, 0.8219], ["O", 0.5233, 0.4678, 0.4159], ["Ta", 0.0677, 0.0405, 0.7092], ["Ta", 0.6402, 0.2056, 0.7969], ["O", 0.2964, 0.6982, 0.7804], ["O", 0.8373, 0.3242, 0.2416], ["O", 0.1958, 0.3921, 0.5922], ["In", 0.9534, 0.6896, 0.4938], ["O", 0.7804, 0.6601, 0.4471], ["O", 0.6816, 0.8297, 0.6271], ["In", 0.3828, 0.3903, 0.6156], ["O", 0.2964, 0.3818, 0.4692], ["O", 0.1269, 0.4588, 0.6896], ["In", 0.0822, 0.0959, 0.296], ["O", 0.5533, 0.0166, 0.8161], ["O", 0.6924, 0.6101, 0.7615], ["Ta", 0.9139, 0.2136, 0.3947], ["O", 0.6445, 0.976, 0.556], ["O", 0.9564, 0.9105, 0.7645], ["Ta", 0.7894, 0.8177, 0.806], ["In", 0.2927, 0.7669, 0.3221], ["Ta", 0.587, 0.9403, 0.6358], ["O", 0.4429, 0.1954, 0.8052], ["O", 0.0341, 0.9259, 0.2539], ["In", 0.7761, 0.3327, 0.5127], ["Ta", 0.424, 0.1125, 0.571], ["Ta", 0.3938, 0.1989, 0.7271], ["O", 0.7472, 0.1061, 0.3569], ["O", 0.5379, 0.1403, 0.7248], ["O", 0.037, 0.181, 0.7441], ["O", 0.4213, 0.4763, 0.8692], ["O", 0.8654, 0.4798, 0.4386], ["In", 0.6469, 0.6713, 0.684], ["O", 0.4298, 0.7508, 0.5907], ["Ta", 0.4237, 0.3166, 0.4695], ["Ta", 0.0301, 0.9709, 0.5905], ["O", 0.6561, 0.7812, 0.3949], ["In", 0.2341, 0.388, 0.732], ["O", 0.8196, 0.2343, 0.809], ["O", 0.7521, 0.8539, 0.508], ["O", 0.8888, 0.0484, 0.4415], ["O", 0.2194, 0.0439, 0.5903], ["O", 0.1211, 0.6887, 0.6392], ["Ta", 0.2976, 0.4609, 0.2682], ["Ta", 0.5663, 0.7326, 0.5476], ["O", 0.3438, 0.1591, 0.4231], ["O", 0.8405, 0.9761, 0.8475], ["O", 0.5046, 0.1066, 0.288], ["O", 0.9186, 0.6225, 0.2379], ["Ta", 0.8113, 0.0606, 0.5144], ["O", 0.1288, 0.4084, 0.8087], ["O", 0.685, 0.8328, 0.7444], ["O", 0.9986, 0.0845, 0.5377], ["In", 0.7215, 0.2311, 0.3048], ["O", 0.1571, 0.6271, 0.8869], ["O", 0.0289, 0.8951, 0.4634], ["O", 0.5799, 0.7451, 0.839], ["In", 0.0798, 0.5531, 0.4077], ["O", 0.0015, 0.8858, 0.6613], ["O", 0.7832, 0.6015, 0.6571], ["O", 0.7347, 0.1174, 0.6578], ["In", 0.1239, 0.3287, 0.5166], ["In", 0.5117, 0.8422, 0.7748], ["O", 0.3927, 0.2749, 0.5451], ["O", 0.2145, 0.5767, 0.2637], ["O", 0.2955, 0.6573, 0.3865], ["O", 0.3782, 0.3493, 0.7693], ["O", 0.6148, 0.3532, 0.4738], ["O", 0.4195, 0.5403, 0.679], ["O", 0.947, 0.3832, 0.3518], ["O", 0.4636, 0.8278, 0.6923], ["In", 0.4499, 0.6129, 0.4071], ["Ta", 0.9338, 0.608, 0.6207], ["Ta", 0.3556, 0.2911, 0.8475], ["O", 0.9049, 0.2476, 0.5545], ["In", 0.9958, 0.4982, 0.2747], ["In", 0.2289, 0.9273, 0.4472], ["O", 0.6221, 0.242, 0.5741], ["O", 0.8268, 0.6897, 0.8461], ["O", 0.9976, 0.097, 0.6425], ["Ta", 0.783, 0.5286, 0.799], ["O", 0.2495, 0.2282, 0.6835], ["O", 0.5475, 0.5675, 0.5744], ["O", 0.4646, 0.6733, 0.4867], ["O", 0.0758, 0.673, 0.3323], ["O", 0.6065, 0.2963, 0.363], ["O", 0.1565, 0.2846, 0.2521], ["O", 0.4531, 0.515, 0.2214], ["O", 0.3187, 0.9485, 0.3678], ["O", 0.3706, 0.4866, 0.3341], ["O", 0.8951, 0.528, 0.549], ["O", 0.1398, 0.7146, 0.4636], ["O", 0.7631, 0.1662, 0.4665], ["O", 0.4111, 0.2223, 0.907], ["O", 0.9547, 0.7782, 0.5704], ["In", 0.2851, 0.6425, 0.6518], ["O", 0.4467, 0.998, 0.6203], ["O", 0.7247, 0.3802, 0.7446], ["H", 0.4739, 0.0056, 0.2707], ["H", 0.971, 0.6811, 0.208], ["H", 0.3947, 0.8329, 0.227], ["H", 0.5511, 0.5623, 0.2302], ["H", 0.5076, 0.2442, 0.908], ["H", 0.4831, 0.5731, 0.8562], ["H", 0.5883, 0.7917, 0.8727], ["H", 0.1753, 0.5917, 0.9197]]}, "structure_after_r2scan": {"lattice_angstrom": [[11.0, 0.0, 0.0], [-5.5, 9.526, 0.0], [0.0, 0.0, 24.976]], "sites_fractional": [["Mo", 0.2551, 0.6959, 0.0635], ["S", 0.9212, 0.3622, 0.0004], ["S", 0.9223, 0.3621, 0.1257], ["Mo", 0.421, 0.0289, 0.0636], ["S", 0.0881, 0.6965, 0.0013], ["S", 0.0883, 0.6948, 0.1259], ["Mo", 0.255, 0.1956, 0.063], ["S", 0.9231, 0.8627, 0.0002], ["S", 0.9202, 0.8618, 0.1257], ["Mo", 0.4228, 0.5298, 0.063], ["S", 0.0885, 0.1953, 0.0001], ["S", 0.0874, 0.1947, 0.1253], ["Mo", 0.5889, 0.8634, 0.0625], ["S", 0.2551, 0.5296, 0.0009], ["S", 0.255, 0.5278, 0.1255], ["Mo", 0.5883, 0.3626, 0.063], ["S", 0.2534, 0.0272, 0.0015], ["S", 0.255, 0.0299, 0.1264], ["Mo", 0.7559, 0.6959, 0.0622], ["S", 0.4221, 0.3637, 0.0009], ["S", 0.4216, 0.3622, 0.1253], ["Mo", 0.9214, 0.0286, 0.0627], ["S", 0.5888, 0.6964, 0.9998], ["S", 0.591, 0.6981, 0.1242], ["Mo", 0.7554, 0.196, 0.0632], ["S", 0.4206, 0.8626, 0.0007], ["S", 0.4224, 0.8623, 0.1259], ["Mo", 0.9214, 0.5284, 0.0632], ["S", 0.5876, 0.1951, 0.0008], ["S", 0.5888, 0.1962, 0.1258], ["Mo", 0.0879, 0.8624, 0.064], ["S", 0.7554, 0.5283, 0.0001], ["S", 0.7545, 0.5291, 0.1254], ["Mo", 0.0877, 0.3616, 0.0628], ["S", 0.7553, 0.0298, 0.0001], ["S", 0.7553, 0.0292, 0.1255], ["O", 0.0261, 0.18, 0.3629], ["O", 0.1186, 0.1616, 0.8402], ["O", 0.1836, 0.9952, 0.7262], ["In", 0.6434, 0.2769, 0.6608], ["Ta", 0.0955, 0.5415, 0.8152], ["In", 0.9456, 0.7714, 0.3132], ["Ta", 0.4059, 0.1562, 0.3475], ["O", 0.9729, 0.8818, 0.3866], ["O", 0.3039, 0.2079, 0.3082], ["In", 0.927, 0.2492, 0.647], ["O", 0.0259, 0.365, 0.4497], ["O", 0.4442, 0.8801, 0.2706], ["O", 0.9378, 0.5535, 0.7939], ["Ta", 0.7003, 0.4882, 0.4065], ["O", 0.4439, 0.2612, 0.6535], ["Ta", 0.8289, 0.8511, 0.4342], ["O", 0.6379, 0.3452, 0.8434], ["O", 0.8528, 0.4036, 0.6462], ["O", 0.7772, 0.5875, 0.3451], ["O", 0.3625, 0.0245, 0.5002], ["In", 0.9282, 0.1499, 0.8079], ["O", 0.5156, 0.4764, 0.4146], ["Ta", 0.0223, 0.0107, 0.6974], ["Ta", 0.595, 0.1789, 0.7935], ["O", 0.257, 0.6671, 0.7833], ["O", 0.8275, 0.346, 0.2421], ["O", 0.2062, 0.4241, 0.5886], ["In", 0.9435, 0.6717, 0.4964], ["O", 0.7674, 0.6569, 0.4562], ["O", 0.6549, 0.8206, 0.6306], ["In", 0.3667, 0.3848, 0.6129], ["O", 0.2977, 0.4116, 0.4701], ["O", 0.0922, 0.4338, 0.6847], ["In", 0.0869, 0.1287, 0.2937], ["O", 0.5094, 0.9912, 0.8139], ["O", 0.6543, 0.5887, 0.7614], ["Ta", 0.8978, 0.2115, 0.3971], ["O", 0.6335, 0.9709, 0.5571], ["O", 0.9085, 0.8865, 0.7543], ["Ta", 0.7517, 0.7947, 0.8028], ["In", 0.2884, 0.7784, 0.3266], ["Ta", 0.5494, 0.9241, 0.6362], ["O", 0.3932, 0.1606, 0.8015], ["O", 0.0049, 0.9382, 0.2648], ["In", 0.7471, 0.3251, 0.5161], ["Ta", 0.3882, 0.0976, 0.5668], ["Ta", 0.3465, 0.167, 0.7232], ["O", 0.7348, 0.1135, 0.3568], ["O", 0.4979, 0.1176, 0.7213], ["O", 0.9734, 0.1532, 0.7262], ["O", 0.3662, 0.4435, 0.8633], ["O", 0.8518, 0.4774, 0.44], ["In", 0.6178, 0.6537, 0.6835], ["O", 0.4151, 0.7418, 0.5868], ["Ta", 0.4066, 0.3254, 0.4684], ["Ta", 0.993, 0.9484, 0.5729], ["O", 0.6736, 0.7865, 0.3915], ["In", 0.2013, 0.3664, 0.7265], ["O", 0.7756, 0.2079, 0.8004], ["O", 0.7822, 0.871, 0.5246], ["O", 0.8588, 0.0403, 0.4439], ["O", 0.1851, 0.0251, 0.582], ["O", 0.0973, 0.6712, 0.639], ["Ta", 0.2984, 0.4883, 0.2665], ["Ta", 0.571, 0.7373, 0.5522], ["O", 0.322, 0.1716, 0.4199], ["O", 0.8054, 0.9562, 0.8422], ["O", 0.4989, 0.1159, 0.2892], ["O", 0.9292, 0.6552, 0.2416], ["Ta", 0.8054, 0.0732, 0.519], ["O", 0.0863, 0.3739, 0.7996], ["O", 0.6413, 0.8088, 0.743], ["O", 0.0052, 0.1157, 0.5303], ["In", 0.7174, 0.2459, 0.3056], ["O", 0.1145, 0.563, 0.8895], ["O", 0.0197, 0.9054, 0.4899], ["O", 0.544, 0.7208, 0.8375], ["In", 0.0711, 0.553, 0.4071], ["O", 0.9708, 0.8649, 0.6487], ["O", 0.7506, 0.5798, 0.6584], ["O", 0.6967, 0.104, 0.6591], ["In", 0.1155, 0.3393, 0.5181], ["In", 0.468, 0.8142, 0.7734], ["O", 0.3636, 0.2675, 0.5422], ["O", 0.2125, 0.6011, 0.2639], ["O", 0.293, 0.6672, 0.3907], ["O", 0.3396, 0.3218, 0.7648], ["O", 0.5955, 0.3574, 0.4752], ["O", 0.3908, 0.5242, 0.678], ["O", 0.9404, 0.3837, 0.3516], ["O", 0.4239, 0.8088, 0.6899], ["In", 0.4547, 0.63, 0.4065], ["Ta", 0.9096, 0.5957, 0.6226], ["Ta", 0.3086, 0.2579, 0.8426], ["O", 0.8833, 0.246, 0.5605], ["In", 0.9919, 0.5155, 0.2744], ["In", 0.1939, 0.9379, 0.4427], ["O", 0.5881, 0.2319, 0.574], ["O", 0.7935, 0.6708, 0.8438], ["O", 0.9566, 0.0675, 0.6288], ["Ta", 0.7425, 0.5033, 0.7991], ["O", 0.2055, 0.2012, 0.6795], ["O", 0.5392, 0.5643, 0.5753], ["O", 0.5083, 0.7081, 0.4836], ["O", 0.0707, 0.6774, 0.3356], ["O", 0.598, 0.3038, 0.3651], ["O", 0.1505, 0.3121, 0.2522], ["O", 0.4548, 0.5488, 0.2202], ["O", 0.3019, 0.9607, 0.366], ["O", 0.371, 0.5104, 0.332], ["O", 0.8898, 0.51, 0.5517], ["O", 0.1227, 0.7265, 0.4557], ["O", 0.7524, 0.1725, 0.4684], ["O", 0.3587, 0.1919, 0.9046], ["O", 0.9174, 0.7425, 0.5693], ["In", 0.2505, 0.6084, 0.6408], ["O", 0.4133, 0.9798, 0.614], ["O", 0.6811, 0.3603, 0.7433], ["H", 0.4757, 0.0118, 0.2757], ["H", 0.9838, 0.7232, 0.2145], ["H", 0.4132, 0.8429, 0.235], ["H", 0.5507, 0.5819, 0.2303], ["H", 0.4511, 0.2041, 0.9095], ["H", 0.436, 0.54, 0.8529], ["H", 0.5532, 0.765, 0.8718], ["H", 0.1756, 0.5527, 0.9148]]}, "definitions": "The barrier for holes is the channel's valence edge less the insulator's, and that for electrons is the insulator's conduction edge less the channel's. By our own rule, the glass's valence edge passes over one filled level for every 20 anions, which in oxides usually puts it 0.2 to 0.7 eV under the highest, and with nitrogen can put it further. Its conduction edge passes over up to as many empty levels that are spread over fewer than ten atoms.", "run_times": ["r²SCAN and HSE06 on the channel in our DFT code, 2 runs (3 to 12 atoms): 8 to 30 s each on 16 vCPUs (AMD EPYC, Intel Xeon).", "melt, quench and vibrations of the glass with PET-MAD, 6 runs (108 atoms): 1,815 to 2,124 s each on 4 vCPUs (AMD EPYC).", "r²SCAN relaxation of the glass in our DFT code, 6 runs (108 atoms): 241 to 476 s each on 16 vCPUs (AMD EPYC).", "levels of the glass in our DFT code, once with HSE06 and twice with dielectric-dependent PBE0, 6 runs (108 atoms): 308 to 527 s each on 16 vCPUs (AMD EPYC, Intel Xeon).", "melt and quench of the film with PET-MAD, 16 runs (126 atoms): 1,960 to 2,379 s each on 4 vCPUs (AMD EPYC).", "relaxation of the sheet on the film with PET-MAD and D3, 16 runs (162 atoms): 306 to 633 s each on 4 vCPUs (AMD EPYC, Intel Xeon).", "r²SCAN+rVV10 relaxation of the stack in our DFT code, 16 runs (162 atoms): 56 to 187 s each on 16 vCPUs (AMD EPYC, Intel Xeon)."]}